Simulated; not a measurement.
{"formula": "Mn3PdN", "space_group": "Pm-3m", "property": "vacancy", "of": {"defect": "N vacancy", "charge": 0}, "method": {"name": "r²SCAN supercell, relaxed in a fixed cell", "program": "dft", "known_error": "In 25 pure metals the vacancy's energy was 0.3 eV from the measured one on average and up to 1.1 eV off; no alloy or metallic compound was checked, and of magnetic compounds only two oxides, whose O vacancies were 0.3 and 0.9 eV too high."}, "notes": ["It is in an antiferromagnetic supercell of 80 atoms that repeats every 11.2 Å.", "In the compound the chemical potential of N is at most its element's, and wherever it is lower, the vacancy costs less by as much.", "The remaining notes are on the crystal's structure and ground state.", "r²SCAN can give a metal moments that are too large, or that the real one lacks, and can choose the wrong order.", "r²SCAN's large moments on Mn made several metals' volumes over 5% too large in our tests."], "caution": "The crystal's structure or ground state is in some doubt; see the notes after the results.", "structure": {"cell": {"a": 3.98}, "sites": [["Mn", "3c", 0, 0.5, 0.5], ["Pd", "1a", 0, 0, 0], ["N", "1b", 0.5, 0.5, 0.5]], "relaxed_in": "r²SCAN", "starting_structure": "a measured one from the Crystallography Open Database"}, "values": {"formation_energy_with_its_atom_put_in_its_element_eV": 1.77, "the_same_with_no_atom_moved_eV": 1.91, "element_as": "N₂ molecules", "change_of_net_moment_muB": 0.0}, "ground_state": {"method": "r²SCAN", "program": "dft", "energy_above_hull_meV_per_atom": 0, "magnetic_order": "antiferromagnetic"}, "notes_on_the_results": {"notes": ["Relaxing moves the nearest atoms: 6 Mn by 0.05 Å inwards.", "A learned potential (PET-OMat) gave DFT its first guess, and found no other low minimum by pushing the atoms around this vacancy.", "The remaining notes are on the crystal's structure and ground state.", "In its magnetic order, a distortion strains the crystal by up to 1.2% and shifts atoms by up to 0.05 Å, which is averaged out in the structure that is given."]}, "run_times": {"this_property": ["The learned potential PET-OMat, relaxations of a supercell with a vacancy (79 atoms, 1 defect position): 59 s on 16 vCPUs (AMD EPYC).", "r²SCAN relaxation in a fixed cell, 2 runs (16 k-points, spin-polarised, 5 steps): 93 s (80 atoms) and 2.0 min (79 atoms) on 16 vCPUs (AMD EPYC).", "r²SCAN single point, 3 runs (spin-polarised): from 12 s (10 atoms, 1,000 k-points) to 5.5 min (79 atoms, 5×5×5 k-mesh) on 16 vCPUs (AMD EPYC), summing to 6.7 min.", "r²SCAN single point (10 atoms, 128 k-points, spin-polarised): 9 s on 4 vCPUs (AMD EPYC).", "Together these used 3.0 vCPU-hours.", "Its runs, timed or not, include those on the perfect crystal, but not any shared ones behind its element's energy."]}}